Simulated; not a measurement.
{"formula": "Cd2PCl", "space_group": "I-42d", "property": "refractive index and optical absorption", "method": {"name": "r²SCAN+rVV10 by independent particles, moved to HSE06's gap, without excitons, local fields, phonons or spin–orbit coupling", "program": "dft", "known_error": "In our tests on 54 crystals with direct gaps over 1.2 eV, it missed the refractive index measured below the gap by 3% on average, while Abbe numbers were about a quarter too high, and absorption near the edge was often only half the measured."}, "notes": ["The onsets share the error of HSE06's gap. In our tests on 150 semiconductors to which it gave 1 to 4 eV, HSE06 missed the measured gap by 0.3 eV on average, and was up to about 1 eV too narrow in ionic ones.", "The remaining notes are on the crystal's structure and ground state.", "The gap in r²SCAN+rVV10 is typically 20 to 30% too narrow, by our tests."], "caution": "Some of these results are doubtful; see the notes after them.", "values": {"refractive_index_at_long_wavelengths": 2.36, "electronic_permittivity": 5.59, "refractive_index_at_589_nm": 2.71, "refractive_index_at_589_nm_by_polarisation": {"across c": 2.68, "along c": 2.78}, "birefringence_at_long_wavelengths": 0.108, "birefringence_at_589_nm": 0.1, "abbe_number": null, "onset_of_direct_absorption_at_1_per_μm_eV": 2.07, "onset_above_band_gap_eV": 0.11, "onset_of_direct_absorption_at_10_per_μm_eV": 3.02, "direct_absorption_at_589_nm_per_μm": 1.6, "efficiency_of_an_ideal_solar_cell_0.5_μm_thick_by_direct_absorption_percent": 19.8}, "structure": {"cell": {"a": 5.891, "c": 12.587}, "sites": [["Cd", "8d", 0.2015, 0.25, 0.125], ["P", "4a", 0, 0, 0], ["Cl", "4b", 0, 0, 0.5]], "relaxed_in": "r²SCAN+rVV10", "starting_structure": "a calculated one from the Alexandria database"}, "ground_state": {"method": "r²SCAN+rVV10", "program": "dft", "energy_above_hull_meV_per_atom": 61, "magnetic_order": "none"}, "notes_on_the_results": {"notes": ["Every transition is moved up by 0.54 eV, which makes the least direct gap 2.04 eV, as in HSE06. The band gap in HSE06 is 1.96 eV, and without phonons nothing is absorbed between the two.", "The transition across r²SCAN+rVV10's least direct gap, at Γ, is allowed: its Kane energy 2|p|²/m is 5.12 eV, as a mean over polarisations (7.7 across c and 0.00 along c). That is summed over the 2 transitions within about 0.03 eV of the lowest. Another strong transition lies only 0.10 eV higher, and isn't counted.", "Some polarisation reaches 1 per μm at 2.05 eV, and at 2.15 eV all of them do, a spread of 0.10 eV. By axis, it is first reached at 2.05 eV across c and 2.15 eV along c.", "Up to 9 eV, the mean ε₂, smoothed by 0.1 eV, has peaks of 5.4 at 3.8 eV, 7.4 at 4.7 eV, 6.0 at 7.0 eV and 5.7 at 7.7 eV.", "Light of 589 nm lies above the direct gap, so the index there is the real part of a complex one, which we haven't tested and which can change fast with the wavelength. The mean index rises by 0.1211 from 656 to 486 nm, for an Abbe number of 14.1, which doesn't count, since the crystal absorbs at or near those wavelengths.", "Sunlight (AM1.5G) offers 15.5 mA/cm² above the band gap of 1.96 eV, of which a film 500 nm thick on a mirror, with no reflection at its front, absorbs 13.0 by direct transitions. With only the radiative loss of a perfect absorber with that gap, a film's efficiency would be 19.8%."]}, "run_times": {"this_property": ["HSE06 single point with band energies (8 atoms, 75 k-points, bands at 5 k-points): 33 s on 16 vCPUs (Intel Xeon).", "r²SCAN+rVV10 single point with independent-particle optics (8 atoms, 75 k-points, 92 bands, k·p interpolation between the k-points): 44 s on 4 vCPUs (Intel Xeon).", "r²SCAN+rVV10 single point with independent-particle optics (8 atoms, 75 k-points, 1 k-point for the optics, 16 empty bands): 39 s on 4 vCPUs (Intel Xeon).", "Together these used 14 vCPU-minutes."]}}